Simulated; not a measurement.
{"formula": "ZnTa4S8", "space_group": "F-43m", "property": "band gap", "method": {"name": "HSE06, without phonons or spin–orbit coupling, but for the values that name the coupling", "program": "dft", "known_error": "In our tests on 27 semiconductors to which it gave under 1 eV, HSE06 missed the measured gap by 0.2 eV on average."}, "notes": ["The change that spin–orbit coupling makes to the gap is from HSE06 made self-consistent with it.", "The remaining notes are on the crystal's structure and ground state.", "The ground state's two gaps alone don't show whether spin–orbit coupling has inverted the bands."], "values": {"band_gap_eV": 0.62, "gap_type": "direct", "valence_top_at": "X", "conduction_bottom_at": "X", "least_direct_gap_eV": 0.62, "band_gap_with_spin_orbit_eV": 0.61, "least_direct_gap_with_spin_orbit_eV": 0.61}, "structure": {"cell": {"a": 9.991}, "sites": [["Zn", "4a", 0, 0, 0], ["Ta", "16e", 0.3935, 0.3935, 0.3935], ["S", "16e", 0.1344, 0.1344, 0.1344], ["S", "16e", 0.6318, 0.6318, 0.6318]], "relaxed_in": "r²SCAN", "starting_structure": "a calculated one from the Alexandria database"}, "ground_state": {"method": "r²SCAN", "program": "dft", "energy_above_hull_meV_per_atom": 16, "band_gap_eV": 0.28, "band_gap_with_spin_orbit_eV": 0.27, "magnetic_order": "none"}, "notes_on_the_results": {"notes": ["The valence bands are as high at W, to within 0.01 eV."]}, "run_times": {"this_property": ["HSE06 single point, 2 runs (13 atoms, 4×4×4 k-mesh): 15 to 17 s each on 16 vCPUs (AMD EPYC).", "HSE06 single point with band energies (13 atoms, 4×4×4 k-mesh, bands at 3 k-points): 26 s on 16 vCPUs (AMD EPYC).", "HSE06+SOC single point (13 atoms, 4×4×4 k-mesh): 2.4 min on 16 vCPUs (AMD EPYC).", "HSE06+SOC single point with band energies (13 atoms, 4×4×4 k-mesh, bands at 3 k-points): 2.4 min on 32 vCPUs (AMD EPYC).", "Together these used 2.2 vCPU-hours."]}}